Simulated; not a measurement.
{"formula": "K3BiF6", "space_group": "P2_1/c", "property": "Bader charges", "method": {"name": "r²SCAN, with Bader's analysis of the density", "program": "our DFT code", "known_error": "In our tests on over 100 crystals, our DFT code's and VASP's mean charges of an element differed by 0.01 e in the median, and by about 0.3 e at most, in perchlorates, where our DFT code's match a calculation with all the electrons."}, "notes": ["A Bader charge is not an oxidation state: in a salt it's usually smaller, and in an alloy it also counts how the atoms share the space.", "Our own script averages the atoms' charges, and gives any maximum of the density on a bond between two like atoms of a non-metal or metalloid to those atoms.", "The values leave out spin–orbit coupling.", "The remaining notes are on the crystal's structure and ground state.", "Without spin–orbit coupling, the gap in r²SCAN of a compound of Pb, Bi or Po can be far wider than the real one, as it is in PbTe and Bi₂Te₃.", "With spin–orbit coupling a gap in r²SCAN is usually too narrow, so it needn't be nearer the real one than the gap without."], "values": {"mean_charges_e": {"K": 0.9, "Bi": 2.21, "F": -0.82}, "mean_basin_volumes_Å3": {"K": 20.2, "Bi": 17.7, "F": 18.7}}, "structure": {"cell": {"a": 6.375, "b": 6.667, "c": 10.912, "beta": 123.91}, "sites": [["K", "2a", 0, 0, 0], ["K", "4e", 0.2194, 0.058, 0.7414], ["Bi", "2d", 0.5, 0, 0.5], ["F", "4e", 0.1588, 0.1817, 0.4454], ["F", "4e", 0.2418, 0.727, 0.4183], ["F", "4e", 0.3993, 0.0701, 0.2696]], "relaxed_in": "r²SCAN", "starting_structure": "a calculated one from the Alexandria database"}, "ground_state": {"method": "r²SCAN", "program": "our DFT code", "energy_above_hull_meV_per_atom": 18, "magnetic_order": "none"}, "run_times": {"this_property": ["Our DFT code, r²SCAN single point with Bader charges (20 atoms, 96 k-points): 9 s on 16 vCPUs (Intel Xeon)."]}}